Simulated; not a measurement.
{"formula": "HfZrPd2Sn2", "space_group": "Pm", "property": "spin–orbit splittings at the band edges", "method": {"name": "r²SCAN with spin–orbit coupling", "program": "dft", "known_error": "In our tests on 11 semiconductors with no atom heavier than tellurium, r²SCAN's split-off energies were typically 5% under the measured ones (in Carrier and Wei, arXiv:cond-mat/0403409), while its gaps are usually too narrow, and its spin splittings have had only one test against measurement (Sakano et al., arXiv:1205.3005)."}, "notes": ["The bands, and so the gap, were made self-consistent with spin–orbit coupling, with no atom moved.", "Coordinates of k are in the reciprocal axes of the conventional cell.", "The remaining notes are on the crystal's structure and ground state.", "In an intermetallic compound, boride, carbide or silicide of a transition metal, the gap in r²SCAN can be too wide as well as too narrow."], "structure": {"cell": {"a": 8.967, "b": 4.483, "c": 13.45, "beta": 109.47}, "sites": [["Hf", "1a", 0, 0, 0], ["Hf", "1a", 0.2501, 0, 0.5003], ["Hf", "1a", 0.4999, 0, 0], ["Hf", "1b", 0.1252, 0.5, 0.7503], ["Zr", "1a", 0.75, 0, 0.5003], ["Zr", "1b", 0.375, 0.5, 0.25], ["Zr", "1b", 0.6251, 0.5, 0.7503], ["Zr", "1b", 0.875, 0.5, 0.25], ["Pd", "1a", 0.1877, 0, 0.8751], ["Pd", "1a", 0.4364, 0, 0.3758], ["Pd", "1a", 0.6879, 0, 0.8764], ["Pd", "1a", 0.9392, 0, 0.3757], ["Pd", "1b", 0.062, 0.5, 0.1236], ["Pd", "1b", 0.3111, 0.5, 0.625], ["Pd", "1b", 0.5615, 0.5, 0.1237], ["Pd", "1b", 0.8144, 0.5, 0.6262], ["Sn", "1a", 0.1247, 0, 0.2495], ["Sn", "1a", 0.3745, 0, 0.7502], ["Sn", "1a", 0.6248, 0, 0.2498], ["Sn", "1a", 0.8761, 0, 0.751], ["Sn", "1b", 0.0008, 0.5, 0.5005], ["Sn", "1b", 0.2496, 0.5, 0.9993], ["Sn", "1b", 0.4997, 0.5, 0.5007], ["Sn", "1b", 0.75, 0.5, 0.0001]], "relaxed_in": "r²SCAN", "starting_structure": "a calculated one from the Open Quantum Materials Database"}, "values": {"r²SCAN_gap_without_the_coupling_eV": 0.52, "r²SCAN_gap_with_the_coupling_eV": 0.49, "valence_top_at": "near k = (0, 0.02, 0.04)", "conduction_bottom_at": "zone-boundary point k = (0, 0.5, 0.5)", "valence_split_off_energy_eV": 0.062, "valence_spin_splitting_meV": 11, "conduction_spin_splitting_meV": 0, "conduction_spin_splitting_coefficient_α_eV_Å": 0.08}, "ground_state": {"method": "r²SCAN", "program": "dft", "energy_above_hull_meV_per_atom": 0, "magnetic_order": "none"}, "notes_on_the_results": {"notes": ["Without the coupling, the valence edge at Γ has three levels within 2.0 meV. With it, the second pair of levels there lies under 1 meV lower than the first, and the third 63 meV lower. That fits one threefold level which the crystal field has split, with a split-off energy of 62 meV, though the levels' orbitals weren't examined.", "Without the coupling, the conduction edge isn't a threefold level that lies clear of the other bands, so it gets no split-off energy.", "Spins at the valence edge: the band's two branches lie 11 meV apart. The edge lies 0.036 Å⁻¹ from Γ, where time reversal makes them meet, and 2.6 meV higher than the band there. At Γ the level is fourfold, or nearly, so no one linear coefficient describes it. In the directions that were tried, a step of 0.004 Å⁻¹ parts the two levels nearest the gap as an α of up to 0.13 eV Å would, which doesn't count.", "Spins at the conduction edge: the band's two branches lie within 1 meV of each other. Near the zone-boundary point k = (0, 0.5, 0.5) they part by 2αk, with a linear coefficient α of 0.08 eV Å across [1 0 2] and next to nothing along it. The two branches carry next to no spin. What they have is about 2% of a full spin, and its share on one axis, 96%, doesn't count."]}, "run_times": {"this_property": ["r²SCAN+SOC single point with band energies (24 atoms, 30 k-points, with a search for the band edges over many further k-points): 5.8 min on 16 vCPUs (AMD EPYC)."]}}